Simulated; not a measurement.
{"step": "Co(Me-amd)2* → Co(Me-amd)* + Me-amd*", "covered_by": "H*, 12 in the cell, or 8.1 a nm²", "abbreviations": {"Me-amd": "N,N'-dimethylacetamidinate, C4H9N2"}, "face": "CoSi₂(111)", "about": "Part of a network of reactions for the thermal atomic layer deposition of CoSi2 on itself. The slab was cut from the crystal at rev-vdW-DF2's lattice (a = 5.349 Å), and is 10.7 Å thick, with its lowest 50% of atoms held and Si outermost. In rev-vdW-DF2 it had the lowest surface energy of 18 endings of 9 low-index faces that aren't polar, each in its smallest cell, at chemical potentials midway between those of the film's equilibria with its two neighbouring solids. In rev-vdW-DF2's tests of this slab with Cl, CO and an adatom, a finer k-mesh than the energies' moved an energy of adsorption by up to 0.02 eV (1.6%), a wider cell (where the site was the same) by 0.01 eV (1.2%), and more held layers by 0.09 eV (7.5%), where the percentages are of those energies' mean size.", "method": "Plane-wave PAW DFT in our DFT code. rev-vdW-DF2 made the structures and vibrations, from starts that learned potentials proposed, and r²SCAN+rVV10, optB88-vdW and RPBE are single points on those structures. optB88-vdW is close kin to rev-vdW-DF2, so their agreement shows little. RPBE has no dispersion, so it binds large fragments too weakly, to the slab and to each other. A star marks what is adsorbed. Energies are electronic, with no zero-point energy unless they say so. PET-MAD ran with D3 dispersion. The slab is Co48Si96, with its lowest 72 atoms held, in a cell of 1.49 nm² by 30 Å, with a dipole correction. Its k-mesh is 2×2 shifted for structures and 3×3 shifted for energies, which are extrapolated from a Gaussian smearing of 0.2 eV. Each energy had a search for lower electronic states. rev-vdW-DF2's also tested for a magnet, and the other methods have spin only where it found one. In a bond or a structure the slab's atoms are marked (s) and the layer's (l), and z is from the slab's highest atom under the layer alone. Atoms count as bonded within 1.22 times the sum of their covalent radii plus 0.1 Å, and hollows of different stacking aren't told apart. Wavenumbers are with the slab held still, so by the reduced mass the stretch of a bond to one of its atoms is too low, by up to about half where that atom is much the lighter. The layer is held still too, so the stretch of a heavy atom's bond to one of its light atoms can be several times too low. The layer's copies are spectators, and whatever the equation names is added to them. Every structure has that same count, which stay whole on the slab but are arranged anew, and its energy is taken against the layer alone, as its own search arranged it, which needn't be the lowest way. What is added can squeeze the spectators into the rest of a small cell, which can cost more than on a wide face at this coverage. Only a metal atom that is added, bare or in a complex, may bond to spectators, and not if one of its ligands is their like. Any other bond to one counts as another species, and so as another step. Whether such a layer would form, or last at a process's temperature, isn't tested here. Each reactant and product is at its lowest found, in a cell of its own with the whole layer. But Co(Me-amd)2* was sought by landing the free molecule, so a lower form may lie behind a barrier. A path may pass through such a form, and the values still count from the given one.", "the_layer_alone_in_rev-vdW-DF2": {"copies_by_their_bonds": {"H to 1 Co and 1 Si": 12}}, "search": "The learned potential PET-MAD began 32 scans, tried tops in 64 further arrangements of the spectators, and refined the lowest. DFT tried 3 of its lowest paths, and a lower one may exist. Moves between sites, of the spectators too, are taken to be faster than the step.", "known_errors": ["Against 15 barriers of small molecules on Ru, Rh, Ir and NiAl, derived from measurements (three are those of functionals that match molecular beams, one of them RPBE), the mean absolute error was 0.41 eV (46% of the mean size) in rev-vdW-DF2, 0.50 (55%) in r²SCAN+rVV10, 0.35 (39%) in optB88-vdW and 0.16 (18%) in RPBE. On average rev-vdW-DF2 put the 7 from the gas 0.56 eV (77%) too low, the 5 splittings on the surface 0.29 eV (31%) too low and the 3 recombinations 0.28 eV (22%) too high. In rev-vdW-DF2, 29 differences between them of over 0.2 eV (0.87 on average) were 58% off, and 86% had the right sign. So rev-vdW-DF2 missed our pass mark (0.2 eV and 25%, with differences under 50% off and 85% right in sign). RPBE met it. Trends between faces are barely tested. No measured case had a halogen, a precursor or a large ligand, or was on Mo or a silicide.", "In all 26 whole reactions that were checked against tabulated enthalpies (of metal halides, carbonyls and RuO₄), all four methods put the way from the gaseous precursor to the film too far uphill, by a mean 1.6 to 1.9 eV a molecule (47% to 57% of the mean size). Their spread doesn't show this error, and how it's shared among the steps is unknown.", "That check is of clean faces. Among spectators only two values were checked, water's binding among O on Ru and CO's barrier to burning among O on Rh (with 0.44 of a layer, against the measured 0.5), and the mean absolute error was 0.18 eV (20% of the mean size) in rev-vdW-DF2, 0.33 (37%) in r²SCAN+rVV10, 0.18 (21%) in optB88-vdW and 0.27 (30%) in RPBE. These are too few for a pass.", "A lower arrangement may exist. A fragment that is no step's reactant has seldom had such a start.", "Of 161 random states and tops on covered faces, a search twice as long from another seed found one lower by over 0.1 eV for 29 (18%), by 1.12 eV at most, and only a higher one for 25. It found one for 1 of the 2 that had none.", "In 14 random cases with no spin in the narrower cells, VASP's r²SCAN+rVV10 gave the saddles' heights over their two ends within 0.008 eV of this program's on average (1.0% of their mean size), and 0.04 eV at worst."], "outcome": "The top is a saddle that was converged on DFT's forces, with a negative curvature along its mode. DFT relaxations from its two sides gave the structures before and after it. Those could stop at 0.05 eV/Å, so either may be a shelf and no true minimum.", "top_above_the_reactants_eV": {"covered": {"rev-vdW-DF2": 0.51, "r²SCAN+rVV10": 0.44, "optB88-vdW": 0.57, "RPBE": 0.57, "range": "0.13 eV, 25% of their mean size (0.13 eV without RPBE)"}}, "top_above_the_free_molecule_eV": {"covered": {"rev-vdW-DF2": -3.79, "r²SCAN+rVV10": -3.7, "optB88-vdW": -3.93, "RPBE": -1.21, "range": "2.72 eV, 86% of their mean size (0.23 eV without RPBE)", "signs": "agree"}}, "entrance": "PET-MAD pressed the molecule through the layer onto the slab and lifted it off in several ways, and DFT relaxed only the highest point of the lowest one or two, with the height of its centre held and springs that keep its bonds from stretching far, which can raise it. A point whose layer then moved by over 0.8 Å is passed over, so the easiest way in may be lower. It lay 3.1 Å from the slab, and at -0.52 eV against the free molecule in rev-vdW-DF2. So no clear barrier over the gas was seen, but the potential may hide one further in.", "rates": {"about": "By transition-state theory, at kT/h over the highest in free energy of the top and the two sides, with no tunnelling, diffusion or count of equivalent paths. Where two fragments meet, a constant is per site, and is to be multiplied by both coverages. The adsorbate's atoms vibrate harmonically on a rigid slab, with imaginary modes and those under 50 cm⁻¹ raised to that, which understates the entropy of what is loosely bound. They leave out the layer's own vibrations and the entropy of its arrangements. The products apart have no energy here, so no rise to them is counted.", "°C": [200, 300, 400], "forward": {"rev-vdW-DF2_zero_point_change_to_the_top_eV": 0.0, "rev-vdW-DF2_prefactor_over_the_top_at_300_°C_per_s": "7.7e+11", "log10_rate_constant_per_s": {"rev-vdW-DF2": [6.5, 7.4, 8.1], "r²SCAN+rVV10": [7.2, 8.0, 8.6], "optB88-vdW": [5.8, 6.9, 7.6], "RPBE": [5.8, 6.9, 7.6], "range": [1.4, 1.1, 1.0], "range_without_RPBE": [1.4, 1.1, 1.0]}}, "from_the_gas": {"about": "Of an ideal gas that is trapped at every collision, and then either leaves or takes this step, on 15 sites a nm². It assumes a free way to where the path begins, which may be a ready hole in the layer, so the real chance may be orders of magnitude lower.", "collisions_per_site_and_s_at_10_Pa": [5300.0, 4800.0, 4500.0], "log10_chance_per_collision_if_the_way_in_is_free": {"rev-vdW-DF2": [0.0, 0.0, 0.0], "r²SCAN+rVV10": [0.0, 0.0, 0.0], "optB88-vdW": [0.0, 0.0, 0.0], "RPBE": [-0.1, -1.5, -2.9], "range": [0.1, 1.5, 2.9], "range_without_RPBE": [0.0, 0.0, 0.0]}}}, "in_rev-vdW-DF2": {"apart": {"Co(Me-amd)2*": "Co to 2 Co and 4 Si; N to 1 Si (×2)"}, "along_the_path": {"before": {"eV_against_the_top_on_the_structures_mesh": -0.49, "parting_Co1–N27_Å": 1.97, "bonded": "Co to 2 Co and 4 Si; N to 1 Si (×2)"}, "top": {"eV_against_the_top_on_the_structures_mesh": 0.0, "parting_Co1–N27_Å": 2.56, "bonded": "Co to 3 Co and 4 Si; N to 1 Si (×2); N to 1 Co"}, "after": {"eV_against_the_top_on_the_structures_mesh": -1.02, "parting_Co1–N27_Å": 4.12, "bonded": "Co to 3 Co and 4 Si; N to 1 Si (×3)"}}, "at_the_top": {"bonds_to_the_slab_Å": {"Co1–Si(s)": [2.18, 2.32, 2.34, 2.63], "Co1–Co(s)": [2.46, 2.48, 2.79], "N6–Si(s)": [1.86], "N21–Si(s)": [1.84], "N27–Co(s)": [2.1]}, "own_bonds_Å": {"C2–N6": 1.46, "N6–C7": 1.35, "C7–C8": 1.5, "Co1–N12": 1.94, "C7–N12": 1.32, "N12–C13": 1.46, "C17–N21": 1.46, "N21–C22": 1.34, "C22–C23": 1.5, "C22–N27": 1.34, "N27–C28": 1.47}, "bader_charge_e": -1.28, "bader_charges_e": {"Co1": 0.05, "C2": 0.33, "N6": -1.38, "C7": 1.02, "C8": 0.02, "N12": -1.1, "C13": 0.33, "C17": 0.34, "N21": -1.41, "C22": 1.01, "C23": 0.02, "N27": -1.09, "C28": 0.31}, "work_function_eV": {"the_layer_alone": 4.3, "with_it": 3.0}, "wavenumbers_cm-1": "15 56 69 91 107 109 126 129 131 139 152 169 180 202 212 218 224 231 249 258 264 281 293 300 326 359 378 386 407 529 537 546 554 612 637 813 814 957 965 1000 1001 1025 1026 1071 1073 1088 1089 1100 1104 1131 1134 1157 1173 1347 1349 1366 1372 1379 1383 1408 1411 1413 1421 1428 1431 1433 1438 1441 1442 1447 1454 1457 1463 1498 1517 2891 2895 2905 2909 2939 2944 2947 2965 2969 2970 2991 3007 3010 3017 3051 3067 3068 3076", "to_the_nearest_spectators_Å": ["H30–H(l) 2.20", "H30–H(l) 2.24", "H5–H(l) 2.33"], "structure_Å": "Co1 0.00 0.00 0.89; C2 -0.71 -3.85 2.78; H3 -0.18 -3.77 3.74; H4 -1.64 -4.41 2.92; H5 -0.07 -4.43 2.11; N6 -0.91 -2.52 2.20; C7 -1.20 -1.48 3.01; C8 -1.89 -1.71 4.33; H9 -2.08 -2.77 4.52; H10 -1.32 -1.29 5.17; H11 -2.87 -1.19 4.32; N12 -0.91 -0.26 2.58; C13 -1.53 0.85 3.29; H14 -2.63 0.80 3.25; H15 -1.24 1.79 2.82; H16 -1.22 0.89 4.35; C17 3.48 -1.04 2.80; H18 2.87 -1.37 3.66; H19 4.46 -0.69 3.16; H20 3.66 -1.91 2.16; N21 2.78 -0.03 2.02; C22 2.27 1.08 2.58; C23 2.58 1.42 4.01; H24 1.69 1.25 4.64; H25 3.39 0.80 4.40; H26 2.86 2.47 4.11; N27 1.49 1.87 1.83; C28 0.96 3.06 2.49; H29 1.75 3.83 2.62; H30 0.18 3.51 1.87; H31 0.54 2.84 3.48; Si(s) 0.29 -0.23 -1.39; Co(s) 1.36 -2.05 -0.43; Co(s) 1.38 1.70 -0.26; Co(s) -1.94 -0.23 -0.61; Si(s) -0.80 -2.14 0.38; Si(s) -0.95 1.74 -0.02; Si(s) 2.53 -0.22 0.21; H(l) -1.73 3.04 0.87; H(l) -0.84 5.49 1.65; H(l) 1.75 -5.23 0.88"}}, "notes": ["Each method takes the free molecule at its own lowest spin, with 1 unpaired electron in rev-vdW-DF2, but 3 in r²SCAN+rVV10. On the surface they all began from rev-vdW-DF2's spin, so one that favours another may bind it too weakly, by up to several tenths of an eV.", "On the clean face's lowest proposed path DFT found no saddle, as it only falls towards the products, so there is no top to compare."], "doubts": ["Some of these results are doubtful; see the notes after them."], "notes_on_the_results": {"doubts": ["On PET-MAD 6 of 56 starts of Co(Me-amd)2* broke up, so it may split where it reaches the slab, as most of those starts put it in a ready hole in the layer. Its state is only the lowest that stayed whole.", "On a rigid slab the saddle has no imaginary mode, so its lowest one is left out of the rates."]}, "run_times": ["a search for a fragment's layers with the learned potential PET-MAD (179 atoms): 4,039 s on 16 vCPUs (Intel Xeon).", "anneals by molecular dynamics, and relaxations with a learned potential, and not DFT (156 atoms): 36 s on one shared H100.", "relaxations with a learned potential, and not DFT (156 atoms): 1 s on one shared H100.", "rev-vdW-DF2 relaxation of a slab in our DFT code, 4 runs (156 atoms): 91 to 229 s each on 16 vCPUs (AMD EPYC, Intel Xeon).", "rev-vdW-DF2 single point on a slab in our DFT code, with a search for lower electronic states, 4 runs (156 to 187 atoms): 85 to 2,202 s each on 16 vCPUs (AMD EPYC, Intel Xeon).", "a search for a fragment's poses with the learned potential PET-MAD (175 atoms): 1,896 s on 16 vCPUs (AMD EPYC).", "a search for a step's saddles with the learned potential PET-MAD, 2 runs (175 to 187 atoms): 2,056 to 2,867 s each on 16 vCPUs (AMD EPYC, Intel Xeon).", "a search for a fragment's poses among spectators with the learned potential PET-MAD (187 atoms): 2,758 s on 16 vCPUs (Intel Xeon).", "rev-vdW-DF2 search for a saddle and its ends in our DFT code, with the learned potential PET-MAD choosing the steps (187 atoms): 1,928 s on 16 vCPUs (AMD EPYC).", "r²SCAN+rVV10 single point on a slab in our DFT code, with a search for lower electronic states, 2 runs (156 to 187 atoms): 879 to 1,100 s each on 16 vCPUs (Intel Xeon).", "optB88-vdW single point on a slab in our DFT code, with a search for lower electronic states, 2 runs (156 to 187 atoms): 81 to 113 s each on 16 vCPUs (AMD EPYC).", "RPBE single point on a slab in our DFT code, with a search for lower electronic states, 2 runs (156 to 187 atoms): 104 to 118 s each on 16 vCPUs (Intel Xeon).", "rev-vdW-DF2 force constants of an adsorbate by finite differences in our DFT code, 6 runs (187 atoms): 843 to 3,291 s each on 16 vCPUs (AMD EPYC, Intel Xeon)."]}